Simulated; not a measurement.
{"formula": "BaSnO3", "space_group": "Pm-3m", "property": "point defect", "of": {"defect": "Al on Sn's site"}, "method": {"name": "r²SCAN supercell at one k-point, searched from several starting structures in PBEsol, corrected for its size, and set against HSE06's band edges, with the energies of the states that are stable or nearly so from a larger supercell of 130 atoms", "program": "VASP 6.6.1, with our DFT code for the band edges and the permittivity, and pydefect 0.10.1 for the correction", "known_error": "Twenty-four acceptors' levels were 0.26 eV from measured ones on average, and mostly too deep; formation energies were 0.5 eV off for Schottky and Frenkel pairs, nearly all in halides, and a like calculation of neutral oxygen vacancies was 0.8 eV off; those tests had no larger supercell, with which 21 acceptors' error fell from 0.22 to 0.16 eV."}, "notes": ["O₂ is taken as no richer than at 1000 K and 1 bar, and all else is at 0 K.", "The remaining notes are on the crystal's structure and ground state.", "The gap of an oxide of Zn, Cd, In or tetravalent Sn in r²SCAN is often half the real one."], "caution": "Some of these results are doubtful; see the notes after them.", "values": {"host_band_gap_eV": 2.51, "stable_charges": null, "transition_levels": [{"charges": "+2/+1", "above_valence_band_eV": null, "below_conduction_band_eV": null}, {"charges": "+1/0", "above_valence_band_eV": null, "below_conduction_band_eV": null}, {"charges": "0/-1", "above_valence_band_eV": 1.03, "below_conduction_band_eV": 1.48}], "formation_energy_with_fermi_level_at_valence_band_top_eV": {"+2": 0.63, "+1": null, "0": 1.77, "-1": 2.8}, "formation_energy_with_fermi_level_in_mid_gap_eV": 1.55, "growth_for_these_energies": {"favours_the_defect": "most", "chemical_potentials_from_elements_at_0_K_eV": {"Al": -7.0, "Sn": -4.12}, "in_equilibrium_with": ["O₂ gas at 1000 K and 1 bar", "solid Ba₄Sn₃O₁₀ (structure by analogy)", "solid BaAl₂O₄ from the Materials Project"]}, "unpaired_electrons": {"+2": 1, "+1": 0, "0": 1, "-1": 0}}, "structure": {"cell": {"a": 4.131}, "sites": [["Ba", "1a", 0, 0, 0], ["Sn", "1b", 0.5, 0.5, 0.5], ["O", "3c", 0, 0.5, 0.5]], "relaxed_in": "r²SCAN", "starting_structure": "a measured one from the Crystallography Open Database"}, "ground_state": {"method": "r²SCAN", "program": "our DFT code", "energy_above_hull_meV_per_atom": 0, "magnetic_order": "none"}, "notes_on_the_results": {"notes": ["Charges from +3 to −1 were calculated, in a supercell of 60 atoms whose images lie 10.1 Å apart. There, at one mean-value k-point, away from Γ, VASP relaxed 14 defect structures with PBEsol, and then, with r²SCAN, the best at each charge that the defect held. A relaxation stops, often at its first step in the second functional, once it is predicted to gain under 4 meV more in the first or 8 meV in the second, and that gain is counted. One that runs out of steps may have up to 50 meV left. The size correction (after Kumagai and Oba) uses a static permittivity of 18.3.", "Aligned by the mean electrostatic potential, HSE06's valence-band top lies 0.83 eV below r²SCAN's, and its conduction-band bottom 0.12 eV above r²SCAN's, whose gap is 1.56 eV with the supercell's settings. These values leave out spin–orbit coupling, which hardly changes the ground state's gap. Unless it is said below, a deep level stays put while those edges move, so its depth changes by that edge's shift.", "With r²SCAN, VASP also relaxed the states that are stable or nearly so in a larger supercell, of 130 atoms whose images lie 13.1 Å apart, and corrected them likewise. That changed their energies by −0.04 eV at +2, −0.01 eV at +1, −0.03 eV at 0, 0.00 eV at 0 with the hole trapped and −0.03 eV at −1. The results include those changes, while the structures, the relaxation that follows a capture and any other state's energy are the first cell's. Counting from the valence-band top, the first cell alone gave (+2/0) at 0.57 eV; (0/−1) at 1.02 eV. Not all of that is settled.", "At a charge of −1, it has 6 O at 1.99 Å, where Sn had 6 O at 2.07 Å. At a charge of 0, with one unpaired electron and 63% of the atoms' spin on six O, it has 6 O at 1.98 Å, where Sn had 6 O at 2.07 Å. At a charge of +2, with one unpaired electron and 65% of the atoms' spin on four O, it has 6 O at 1.80 to 2.02 Å, where Sn had 6 O at 2.07 Å, and lies 0.3 Å off the site, and 2 O atoms have moved 0.7 Å towards the defect's site.", "The following capture's numbers are only for information, and aren't settled, since its level may in truth be shallow. At a charge of 0 the defect can capture an electron from the conduction-band bottom, which frees 1.48 eV. The atoms then move, by 0.9 amu^½ Å in mass-weighted distance, and give 0.38 eV to phonons, so the emission peaks at 1.10 eV. Of that relaxation, 0.31 eV is the correction for the cell's size, mostly for the ions' polarisation beyond it. The motion and its forces are only those within the cell. They relax too little within the cell for the phonons' energy to be told from noise, but by a classical estimate the band is 0.33 eV wide at half its height at 300 K. As it came, that energy is 61 meV, for a Huang–Rhys factor of 6.3, which is only for information. The two states' parabolas cross 0.79 eV up, which is the classical barrier to capture without light. Any error in HSE06's gap passes into these energies.", "The closed shell at a charge of +1 came out unstable beside a stable open one, from whose structure it wasn't started. So a lower form or spin of it may have been missed, and its energy and levels aren't settled.", "These numbers aren't settled, and are only for information. The charges that came out stable are +2, 0 and −1. With the Fermi level at the valence-band top, the formation energy came out at 1.35 eV at a charge of +1. Counted from the valence-band top, the runs put the level (+2/0) at 0.57 eV.", "With the Fermi level at the valence-band top, the formation energy is 2.08 eV at a charge of +3. By these runs that charge is never stable, and in a larger cell the defect may not keep it.", "The depth of the level (0/−1) is nearly all the valence-band top's move to HSE06's and the size correction, so it may in truth be shallow. Its structure at a charge of +1 isn't described here, and may differ by bonds that are broken or made. Only the nearest neighbours are listed, so longer bonds may be left out. HSE06 often makes so wide a gap too narrow, by a few tenths of an eV or, in the widest, by over 2 eV, so levels may lie further from one edge or both than is given, and one just inside the true gap may be missed. The edges' error also passes into the formation energies of charged states, and of those with a shallow or localised carrier."]}, "run_times": {"this_property": ["Our DFT code, r²SCAN single point (5 atoms, 128 k-points): 4 s on 4 vCPUs (AMD EPYC).", "Our DFT code, HSE06 single point (5 atoms, 128 k-points): 8 s on 16 vCPUs (AMD EPYC).", "Our DFT code, r²SCAN single point with band energies (5 atoms, 256 k-points, bands at 4 k-points): 4 s on 4 vCPUs (AMD EPYC).", "Our DFT code, r²SCAN DFPT Γ-point phonons, permittivity and Born charges with their ground state (5 atoms, 256 k-points, further k-points of its own for the field's response): 19 s on 4 vCPUs (AMD EPYC).", "pydefect, finite-size charge corrections, 27 runs: 2 to 3 s each on 4 vCPUs (AMD EPYC), summing to 76 s.", "Its runs, timed or not, include those on the perfect crystal, and any on an element, but not those behind its hull of competing phases."]}}